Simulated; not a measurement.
{"formula": "VOF3", "space_group": "Cmc2_1", "property": "spontaneous polarisation and its reversal", "method": {"name": "r²SCAN+rVV10, by the Berry phase along a path from a relaxed non-polar structure, at 0 K", "program": "The DFT code, with our own scripts for that structure, the path, the branch and the barrier", "known_error": "In our tests on 22 ferroelectric phases, the polarisation at 0 K was typically 28% from the one measured at finite temperature and usually too high, by half or more in all five with barriers under 5 meV per atom. At worst it was 6.6 times the measured one in SrBi₂Ta₂O₉ and 3.5 times in Sn₂P₂S₆, or 1.9 and 2.3 times other published values, which we took up only after seeing those misses. No measurement tests the barrier or the field."}, "notes": ["The polarisation is the change from the reference, a non-polar structure halfway to the reversed crystal, on the one branch that the Berry phase follows over 6 points of a path from there to the crystal, which are interpolated and not relaxed. It is the charge that this route carries, and one that moves other atoms, or turns whole molecules, can give another size or the opposite sign.", "The reference was relaxed with its symmetry held, and is given with its own axes, origin and order of sites.", "The shifts of the crystal's sites run from the reference to the crystal, and are measured from the mean of the F atoms.", "The reference is the top of the path. Another route could be easier.", "The ideal field comes from the path's steepest slope of the energy against the polarisation, with the whole crystal turning over at once. Real crystals switch at far lower fields, by moving the walls between domains, if they don't break down first.", "Of two far references that were found, DFT was given only the one that a learned potential, PET-OMat, chose after relaxing each itself. No value here is the potential's.", "References were sought only in the crystal's primitive cell. An antipolar order that needs a larger cell wasn't tried, and could lie far lower, even below the crystal.", "The remaining notes are on the crystal's structure and ground state.", "In our tests on thirteen oxides of pentavalent V, the gap in r²SCAN was from 13% narrower than the measured one to 30% wider, and more often wider."], "caution": "Some of these results are doubtful; see the notes after them.", "values": {"spontaneous_polarisation_μC_per_cm2": 77.2, "switching_barrier_upper_bound_meV_per_atom": 57.5, "polar_well_depth_upper_bound_meV_per_atom": 57.5, "ideal_switching_field_upper_bound_MV_per_cm": 16.3, "its_components_along_the_axes_μC_per_cm2": {"c": 77.2}, "quanta_between_branches_μC_per_cm2": {"c": 73.6}, "shifts_along_the_polarisation_Å": {"V": 0.48, "O": 0.23, "F1": 0.02, "F2": -0.01}, "reference_band_gap_eV": 1.11, "reference_energy_above_the_crystal_meV_per_atom": 57.5, "reference_structure": {"space_group": "Cmcm", "cell": {"a": 8.198, "b": 5.255, "c": 5.234}, "sites": [["V", "4c", 0, 0.2221, 0.25], ["O", "4a", 0, 0, 0], ["F", "4b", 0, 0.5, 0], ["F", "8g", 0.2095, 0.2734, 0.25]]}}, "structure": {"cell": {"a": 7.868, "b": 5.531, "c": 5.521}, "sites": [["V", "4a", 0, 0.2224, 0], ["O", "4a", 0, 0.0189, 0.2051], ["F", "4a", 0, 0.4925, 0.1669], ["F", "8b", 0.2114, 0.2446, 0.912]], "relaxed_in": "r²SCAN+rVV10", "starting_structure": "a calculated one from the Materials Project"}, "ground_state": {"method": "r²SCAN+rVV10", "program": "dft", "energy_above_hull_meV_per_atom": 12, "magnetic_order": "none"}, "notes_on_the_results": {"notes": ["Those differ slightly, which adds to the error of any difference between the runs, and can by itself fail a check.", "The path has a gap at every point that was calculated.", "The search went on to far references, which take a large shear, or a shift of over 1.2 Å for some atom or 0.56 Å as a root mean square. Their paths' values are printed only for comparison, since a real crystal may well not switch by so long a route.", "A far one, in space group Immm, lies 149 meV per atom above the crystal. Its unrelaxed path's barrier is 1232 meV per atom, and it carries 77.2 μC/cm².", "The remaining notes are on the crystal's structure and ground state.", "The crystal's relaxation began in space group P2_1 with 10 atoms in the primitive cell, and ended within 0.03 Å of the higher symmetry of space group Cmc2_1.", "The crystal lies 12 meV per atom above another structure of this formula, one from our own calculations in space group P2_1/c."]}, "run_times": {"this_property": ["r²SCAN+rVV10 relaxation, 2 runs (10 atoms): 16 s (72 k-points, 9 steps) and 29 s (64 k-points, 16 steps) on 4 vCPUs (AMD EPYC).", "r²SCAN+rVV10 relaxation, 3 runs (10 atoms): from 6 s (384 k-points, 2 steps) to 9 s (180 k-points, 4 steps) on 16 vCPUs (AMD EPYC), summing to 21 s.", "r²SCAN+rVV10 single point with band energies, 3 runs: from 5 s (5 atoms, 384 k-points, bands at 29 k-points) to 11 s (10 atoms, 72 k-points, bands at 106 k-points) on 4 vCPUs (AMD EPYC), summing to 22 s.", "r²SCAN+rVV10 single point with band energies (5 atoms, 384 k-points, bands at 573 k-points): 6 s on 16 vCPUs (AMD EPYC).", "r²SCAN+rVV10 single point with Berry-phase polarisation, 3 runs (10 atoms, 648 k-points): 15 to 21 s each on 4 vCPUs (AMD EPYC), summing to 53 s.", "r²SCAN+rVV10 single point with Berry-phase polarisation, 16 runs (10 atoms, 648 k-points): 5 to 12 s each on 16 vCPUs (AMD EPYC), summing to 2.4 min.", "The learned potential PET-OMat, screening of polarisation-switching paths (10 atoms, 2 paths): 16 s on 4 vCPUs (AMD EPYC).", "r²SCAN+rVV10 single point (5 atoms, 756 k-points): 8 s on 4 vCPUs (AMD EPYC).", "r²SCAN+rVV10 single point with Berry-phase polarisation, 6 runs (10 atoms, 648 k-points): 25 to 31 s each on 16 vCPUs (AMD EPYC), summing to 2.7 min.", "Together these used 99 vCPU-minutes."]}}